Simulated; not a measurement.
{"formula": "CaGa7", "space_group": "C2/m", "property": "plasma frequency and Fermi velocity", "method": {"name": "r²SCAN", "program": "The DFT code and BoltzTraP2 26.3.1", "known_error": "In our tests on 28 metals, its plasma frequencies missed the measured ones by 13% in the median and were mostly too high, most of all in the magnets Fe and FeSn, at 1.7 and 2.6 times the measured."}, "notes": ["BoltzTraP2 interpolated the bands from 2713 irreducible k-points. The sums over the Fermi surface are at 300 K, without spin–orbit coupling. The plasma frequency is Drude's, unscreened. All electrons are taken to have one mean free path λ, which isn't calculated. Correlations that make electrons heavier are left out."], "values": {"plasma_frequency_eV": 5.91, "rms_fermi_velocity_1e5_m_per_s": 9.66, "resistivity_times_mean_free_path_1e-16_ohm_m2": 14.5, "lowest_plasma_frequency_eV": 5.07, "highest_plasma_frequency_eV": 7.19, "resistivity_times_mean_free_path_along_best_axis_1e-16_ohm_m2": 10.4, "resistivity_times_mean_free_path_along_worst_axis_1e-16_ohm_m2": 18.4}, "structure": {"cell": {"a": 11.462, "b": 6.875, "c": 4.093, "beta": 98.43}, "sites": [["Ca", "2a", 0, 0, 0], ["Ga", "2b", 0, 0.5, 0], ["Ga", "4i", 0.2544, 0, 0.8124], ["Ga", "8j", 0.1239, 0.301, 0.5951]], "relaxed_in": "r²SCAN", "starting_structure": "a calculated one from the Alexandria database"}, "ground_state": {"method": "r²SCAN", "program": "dft", "energy_above_hull_meV_per_atom": 142, "magnetic_order": "none"}, "notes_on_the_results": {"notes": ["The plasma frequency is 7.19 eV at 11° from [101], 5.23 along b and 5.07 at 23° from c, with a root mean square of 5.91. On their own k-mesh, these sums have 0.28 states per eV and atom at the Fermi level.", "The resistivity times λ is 10.4 × 10⁻¹⁶ Ω m² at 12° from [101], 17.6 along b and 18.4 at 24° from c, with a harmonic mean of 14.5."]}, "run_times": {"this_property": ["r²SCAN single point with band energies, 7 runs (8 atoms, 288 k-points): from 9 s (bands at 147 k-points) to 44 s (bands at 1,002 k-points) on 16 vCPUs (Intel Xeon), summing to 3.0 min.", "BoltzTraP2, band interpolation and Boltzmann transport, 4 runs (8 atoms, 6 bands): from 17 s (369 irreducible k-points) to 52 s (2,713 irreducible k-points) on 4 vCPUs (AMD EPYC), summing to 1.8 min.", "Together these used 55 vCPU-minutes."]}}